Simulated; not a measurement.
{"subject": "Segregation of Sc to the coincidence interface of Mo(110) with Al-terminated α-Al2O3(0001)", "series": ["Guests at the coincidence interface of Mo(110) with Al-terminated α-Al2O3(0001), in which the guest changes", "Sc at the interfaces of Mo (bcc), in which the other material or the faces that meet changes"], "method": "Plane-wave PAW r²SCAN, at a cutoff of 540 eV, with no spin–orbit coupling, zero-point energy or entropy. The periodic cell has 150 sites and one guest for every 0.77 nm² of the interface, 8.2 Å from its images. Its size is fixed, and its second interface, whose atoms are held, is 13.8 Å away across the Mo. The learned potential PET-MAD proposed forms at the interface from 34 starts. r²SCAN relaxed 7 of those forms, mostly the likeliest to be lowest. The perfect crystal, in a cell of 128 sites, was searched likewise. The starts had the guest both on sites and in holes, and an atom that it replaces goes to the perfect crystal. A guest beside a vacancy wasn't tried, and a large one may lie lower there. Nor was it tried on the sites of the Al2O3 or inside that, where it may lie lower. Relaxations ran to 0.015 eV/Å, looser than the program's default, on 5 k-points with a Gaussian smearing of 0.25 eV. Each energy is a single point on 31 k-points, at a smearing of 0.15 eV, with a search for lower electronic states, extrapolated to no smearing. In those the program solves a few k-points and interpolates to the rest, which isn't its default, and the search's trials take a coarser mesh. The other cells' meshes are about as dense. The other methods are such single points on r²SCAN's lowest structures, scaled to their own volume of Mo: PBEsol (510 eV, lengths × 0.9932) and RPBE (510 eV, lengths × 1.008). Neighbours are an element's atoms up to 1.25 times as far as its nearest. A segregation energy is a form's energy less that of the guest's lowest form in the perfect crystal, so a negative one means that the interface binds it. Whether the guest would dissolve or precipitate isn't tested.", "known_errors": "In our tests on 6 cases at interfaces, twice the area moved the lowest segregation energy by 0.04 eV on average (8% of the mean size, and at most 0.11 eV), and the change in the work of separation by 0.07 eV on average (8% of the mean size, and at most 0.18 eV). Harder searches on other potentials found a form over 0.05 eV lower, in the bulk or at the interface, in none of 20 random cases, and on the faces in 4 of 20. None of those tests had a compound wire or SiO2. ", "lab_check": "Too few measurements could be compared to pass or fail our segregation energies at interfaces. Against the only one, a loosely measured enthalpy at Al's interface with Al₂O₃, r²SCAN bound the guest too weakly, by 57% of the measured size.", "clean_interface": {"method": "r²SCAN", "surface_cells_of_wire_and_partner": [11, 4], "angle_between_their_shortest_lattice_vectors_deg": 7.1, "wire_strain_percent": 0, "partner_principal_strains_percent": [2.4, -3.9], "wire_thickness_A": 13.8, "partner_thickness_A": 10.2, "wire_atoms_in_a_full_layer": 11, "wire_atoms_added_at_the_interface": 4, "wires_outer_layers": [{"atoms": 4, "spacing_from_the_partners_first_layer_A": 0.72}, {"atoms": 11, "spacing_from_the_partners_first_layer_A": 2.68}], "pairs_across_the_interface": {"Mo-Al": {"shortest_A": 2.71, "within_3.3_A": {"pairs_per_nm2": 31.1, "mean_A": 3.03}}, "Mo-O": {"shortest_A": 1.98, "within_2.64_A": {"pairs_per_nm2": 14.2, "mean_A": 2.2}}}, "work_of_separation_J_m2": 2.13, "parted_face": "The faces keep the interface's own arrangement or number of atoms, so they aren't both perfect.", "work_of_adhesion_against_a_perfect_face_J_m2": 1.45, "work_of_parting_one_layer_within_the_wire_J_m2": 5.92, "found_by": "learned potentials' searches over translations and the number of the wire's atoms, with the lowest forms relaxed in r²SCAN. The orientation and termination were chosen, and the interface was kept sharp.", "works_between_the_materials": "They're of this form in a slab with the oxide's far face bare, since a second interface raises them."}, "in_the_perfect_crystal": [{"form": "in place of Mo", "r²SCAN": {"site_without_the_guest": {"neighbours": "14 Mo at a mean 2.91 Å", "Voronoi_volume_A3": 15.6}, "guest_to_neighbours_A": {"Mo": [2.78, 2.78, 2.78, 2.78, 2.78, 2.78, 2.78, 2.78, 3.15, 3.15, 3.15, 3.15, 3.15, 3.15]}, "guest_Voronoi_volume_A3": 16.3, "largest_move_of_the_host_A": 0.05, "guest_Bader_charge_e": 1.36}}], "at_the_interface": [{"form": "in place of Mo, 0.4 Å from the plane, towards the Al2O3", "such_places_per_nm2": 1.3, "r²SCAN": {"site_without_the_guest": {"neighbours": "3 O at a mean 2.23 Å, 5 Mo at a mean 2.74 Å and 4 Al at a mean 3.03 Å", "Voronoi_volume_A3": 13.7}, "guest_off_that_site_A": 0.4, "guest_to_neighbours_A": {"O": [1.95, 1.97, 2.19]}, "guest_Voronoi_volume_A3": 14.2, "largest_move_of_the_host_A": 0.28, "guest_Bader_charge_e": 1.8, "segregation_energy_eV": -2.74}}, {"form": "in place of Mo, 0.6 Å from the plane, towards the Al2O3", "such_places_per_nm2": 1.3, "r²SCAN": {"site_without_the_guest": {"neighbours": "2 O at a mean 2.09 Å and 6 Mo at a mean 2.72 Å", "Voronoi_volume_A3": 13.6}, "guest_off_that_site_A": 0.66, "guest_to_neighbours_A": {"O": [1.89, 2.1, 2.16]}, "guest_Voronoi_volume_A3": 15.0, "largest_move_of_the_host_A": 0.32, "guest_Bader_charge_e": 1.78, "segregation_energy_eV": -2.27}}, {"form": "in place of Mo, 0.4 Å from the plane, towards the Al2O3", "such_places_per_nm2": 1.3, "r²SCAN": {"site_without_the_guest": {"neighbours": "3 O at a mean 2.20 Å, 4 Mo at a mean 2.66 Å and 5 Al at a mean 3.08 Å", "Voronoi_volume_A3": 13.8}, "guest_to_neighbours_A": {"O": [2.01, 2.03, 2.17], "Mo": [2.66, 2.86, 2.96, 3.11], "Al": [2.75, 2.81, 2.94, 3.21, 3.41]}, "guest_Voronoi_volume_A3": 14.4, "largest_move_of_the_host_A": 0.15, "guest_Bader_charge_e": 1.68, "segregation_energy_eV": -2.05}}, {"form": "interstitial, 0.5 Å from the plane, towards the Al2O3", "such_places_per_nm2": 1.3, "r²SCAN": {"nearest_site_of_the_clean_cell_A": 2.07, "guest_to_neighbours_A": {"O": [2.06, 2.14, 2.27], "Al": [2.6, 2.68, 2.86, 3.12], "Mo": [2.67, 2.7, 2.78, 3.08]}, "guest_Voronoi_volume_A3": 14.2, "largest_move_of_the_host_A": 0.25, "guest_Bader_charge_e": 1.58, "segregation_energy_eV": -1.83}}, {"form": "interstitial, 0.5 Å from the plane, towards the Al2O3", "such_places_per_nm2": 1.3, "r²SCAN": {"nearest_site_of_the_clean_cell_A": 1.98, "guest_to_neighbours_A": {"O": [2.07, 2.12, 2.15], "Mo": [2.58, 2.74, 2.77, 2.82, 2.93, 3.02, 3.18], "Al": [2.63, 2.72, 3.14]}, "guest_Voronoi_volume_A3": 13.0, "largest_move_of_the_host_A": 0.63, "guest_Bader_charge_e": 1.58, "segregation_energy_eV": -1.32}}, {"form": "in place of Mo, 0.3 Å from the plane, towards the Al2O3 (the tightest site)", "such_places_per_nm2": 1.3, "r²SCAN": {"site_without_the_guest": {"neighbours": "3 O at a mean 2.22 Å, 6 Mo at a mean 2.71 Å and 4 Al at a mean 2.88 Å", "Voronoi_volume_A3": 12.4}, "guest_to_neighbours_A": {"O": [2.06, 2.07, 2.24], "Al": [2.6, 2.79, 2.91, 3.06], "Mo": [2.67, 2.76, 2.77, 2.9, 2.92, 3.15]}, "guest_Voronoi_volume_A3": 13.0, "largest_move_of_the_host_A": 0.23, "guest_Bader_charge_e": 1.58, "segregation_energy_eV": -1.29}}, {"form": "in place of Mo, 1.6 Å from the plane (the roomiest site)", "such_places_per_nm2": 1.3, "r²SCAN": {"site_without_the_guest": {"neighbours": "11 Mo at a mean 2.89 Å, 1 Al at a mean 3.18 Å and 4 O at a mean 4.09 Å", "Voronoi_volume_A3": 17.9}, "guest_to_neighbours_A": {"Mo": [2.77, 2.78, 2.83, 2.87, 2.91, 2.92, 3.02, 3.06, 3.22, 3.27, 3.38], "Al": [3.15, 3.88], "O": [3.51, 3.78, 4.14, 4.14]}, "guest_Voronoi_volume_A3": 19.8, "largest_move_of_the_host_A": 0.26, "guest_Bader_charge_e": 1.38, "segregation_energy_eV": -0.18}}], "lowest_form": {"segregation_energy_eV": {"r²SCAN": -2.74, "PBEsol": -2.44, "RPBE": -2.56}, "agreement": "The methods agree on the sign. In r²SCAN, PBEsol and RPBE the interface binds the guest. They span 0.30 eV, or 11% of the largest."}, "cohesion": {"method": "The cell is parted between its two materials by 13 Å of vacuum, with a dipole correction, and relaxed. The change in the work of separation is the guest's energy on the faces less that in its lowest form at the interface (Rice and Wang's measure), so a positive one strengthens it and a negative one embrittles it. This is ideal brittle parting, with no plasticity, and it matters only as far as the guest gathers there. r²SCAN relaxed 3 of the potential's forms on the faces. The two materials stay joined at the cell's second interface.", "lab_check": "This sort missed its lab check, of the sign of a guest's effect on adhesion. With the guest in the lowest form that counted on either face, r²SCAN (in some cases r²SCAN+rVV10) had the right sign in 12 of 13 cases where it lowers a measured adhesion, and in 6 of 11 where it raises one (3 of 11 before we found values on oxides' faces unsound, and stopped counting them). With the guest kept on the wire's face those were 9 of 13 and 9 of 11. Most of the measurements are loose, and a bare face can be far more reactive than a real one.", "with_the_guest_on_the_face_of_the_wire": {"form": "in place of Mo, 0.2 Å beyond the outermost plane of the face of Mo, which is only of adatoms", "r²SCAN": {"site_without_the_guest": {"neighbours": "4 Mo at a mean 2.57 Å"}, "guest_off_that_site_A": 0.44, "guest_to_neighbours_A": {"Mo": [2.64, 2.83, 2.9, 2.95, 3.23]}, "largest_move_of_the_host_A": 0.15, "guest_Bader_charge_e": 1.15, "change_in_work_function_eV": -0.34, "segregation_energy_eV": -1.57}, "at_this_coverage": {"r²SCAN": {"J_m2": 0.24, "percent_of_the_clean_work": 11.4}}}, "with_the_guest_on_the_face_of_the_other_material": "No value is given. In this cell a guest there can trade electrons with the wire, through the second interface, which it couldn't once they were parted. "}, "structure": {"about": "The lowest form at the interface, relaxed in r²SCAN, in Å, from the guest outwards. The interface is normal to z.", "cell": [[6.367, 5.145, 0.0], [-5.457, 7.718, 0.0], [0.177, 0.092, 24.071]], "atoms": "Sc 0.00 0.00 0.00; O -0.29 -1.67 0.95; O -0.57 1.48 1.16; O 1.79 0.47 1.16; O -2.48 -0.29 1.31; Mo 0.90 1.23 -2.47; Al 0.93 1.77 2.12; Al 0.82 -2.80 -0.02; Mo 2.88 -0.03 -0.48; Mo -0.97 -1.43 -2.43; Al -1.28 -0.13 2.70; Al -1.61 2.67 0.34; Mo 1.78 -1.30 -2.36; Mo -1.82 1.16 -2.47; O 0.35 0.22 3.35; Al -3.10 -1.76 0.48; O 2.22 -2.65 1.14; Al -0.92 -2.95 2.13; O 1.57 3.30 1.20; O -3.06 2.46 1.27; Al 3.31 0.56 2.45; O -1.72 -1.75 3.39; O -2.45 -3.25 1.21; O -2.20 1.18 3.45; Al -3.58 0.98 2.11; O 0.11 -4.13 1.10; O 0.53 -2.73 3.34; O 0.08 2.85 3.34; O 4.18 -0.75 1.15; Mo -0.10 3.69 -2.44; Mo 3.69 -2.45 -0.45; O 2.78 -1.02 3.33; O -0.83 4.23 1.16; O 2.32 1.82 3.39; Mo -3.65 -1.34 -2.33; Mo 3.64 1.24 -2.43; Al 1.21 -1.18 4.24; Mo -0.02 -0.08 -4.62; Mo 0.00 -3.96 -2.44; Mo 0.84 4.57 -0.42; Al 3.60 -2.22 2.25; Al 1.58 -4.06 2.46; Al 0.97 1.58 4.77; Al 0.66 4.43 2.53; Mo -2.78 3.77 -2.32; Mo -4.55 1.15 -2.34; Al -1.50 2.72 4.27; Mo -0.98 2.49 -4.62; Mo 2.72 -0.08 -4.62; O -5.17 0.72 1.24; O -4.15 -0.40 3.39; Mo -2.76 -0.08 -4.61; Mo 0.90 -2.66 -4.60; Mo 4.65 -1.34 -2.45; Mo 1.79 2.49 -4.62; Mo -1.83 -2.63 -4.62; O -1.46 -4.31 3.34; Al -0.85 -2.92 4.76; Al -0.53 -5.63 0.33; Al -3.34 -1.81 4.29; O -0.17 -1.38 5.56; O -0.63 1.47 5.57; O -2.36 4.11 3.39; O 1.81 0.19 5.58; O -4.47 2.14 3.35; Al -3.58 0.96 4.76; O -2.73 -0.47 5.55; O 2.08 -2.36 5.57; Mo -3.67 2.49 -4.64; Mo 3.61 -2.66 -4.61; Al 3.71 -2.26 4.82; O 1.63 3.12 5.56; O -0.40 5.67 3.39; Al -1.21 -0.14 6.61; O -2.91 2.50 5.53; O -2.47 -3.04 5.57; O -0.89 4.04 5.54; Mo 0.92 5.06 -4.62; Mo 0.89 1.20 -6.84; O 0.01 -4.30 5.55; Mo -0.94 -1.36 -6.83; Mo -0.92 -5.21 -4.63; Al 1.26 -1.20 6.87; O 4.37 -0.71 5.54; Al -0.60 -5.66 4.25; Mo -1.84 1.20 -6.85; Mo 1.80 -1.37 -6.84; Al 3.36 0.54 6.61; Al -1.51 2.61 6.84; O -5.19 0.84 5.55; O 0.26 0.01 7.80; Mo -0.03 3.78 -6.84; Mo 3.62 1.21 -6.84; Al 1.55 -3.97 6.58; Al -3.32 -1.87 6.87; Mo -3.66 -1.36 -6.84; Mo -0.02 -3.94 -6.84; Al 0.61 4.37 6.60; O -2.07 1.10 7.65; O -1.79 -1.58 7.73; O 0.77 -2.70 7.78; Mo -2.76 3.77 -6.84; O 2.78 -0.86 7.76; O -0.01 2.94 7.75; Mo -4.56 1.22 -6.83; Mo 4.53 -1.37 -6.84; O 2.50 1.79 7.74; Al 0.88 1.56 8.30; Al -0.87 -2.97 8.28; O -4.30 -0.60 7.71; O -2.43 3.91 7.63; Al -0.56 -5.73 6.82; O -1.51 -4.48 7.70; Mo -0.02 -0.07 -9.07; Al -3.67 0.93 8.27; O -4.50 2.34 7.71; Al 3.64 -2.30 8.28; Mo -0.92 2.49 -9.06; Mo 2.70 -0.08 -9.06; Mo 0.89 -2.64 -9.05; Mo -2.75 -0.08 -9.07; O -0.21 5.64 7.66; Mo 1.80 2.49 -9.06; Mo -1.84 -2.65 -9.06; Mo -3.66 2.49 -9.07; Mo 3.62 -2.65 -9.07; Mo 0.89 5.06 -9.06; Mo -0.93 -5.23 -9.07; Mo 0.14 0.00 10.56; Mo 1.05 -2.59 10.53; Mo 2.90 -0.07 10.53; Mo -0.73 2.62 10.59; Mo -2.56 0.03 10.69; Mo 2.04 2.58 10.66; Mo -1.67 -2.52 10.77; Mo -0.90 -1.36 -11.28; Mo 0.90 1.20 -11.33; Mo -3.48 2.61 10.64; Mo -1.82 1.21 -11.32; Mo 1.78 -1.35 -11.32; Mo 3.79 -2.58 10.85; Mo -0.80 -5.13 10.58; Mo 1.03 5.15 10.57; Mo 3.61 1.19 -11.28; Mo 0.00 3.76 -11.30; Mo -3.67 -1.34 -11.27; Mo -0.02 -3.93 -11.31; Mo -2.78 3.76 -11.24; Mo 4.54 -1.34 -11.27; Mo -4.59 1.20 -11.33"}, "run_times": ["relaxations with the learned potential PET-MAD, which propose the guest's sites, 3 runs (128 to 150 atoms): 83 to 338 s each on 16 vCPUs (AMD EPYC).", "r²SCAN relaxation, 14 runs (128 to 151 atoms): 162 to 2,814 s each on 8 vCPUs (AMD EPYC, AMD EPYC 9755, Intel Xeon).", "r²SCAN single point, with a search for lower electronic states, in the DFT code, 2 runs (128 to 150 atoms): 38 to 55 s each on one H200.", "r²SCAN single point, with a search for lower electronic states, in the DFT code, 9 runs (128 to 151 atoms): 416 to 1,043 s each on 16 vCPUs (AMD EPYC, Intel Xeon).", "PBEsol stresses of the perfect crystal, for its lattice, in the DFT code (1 atoms): 5 s on 16 vCPUs (AMD EPYC).", "PBEsol single point, with a search for lower electronic states, in the DFT code, 2 runs (128 to 150 atoms): 468 to 826 s each on 16 vCPUs (Intel Xeon, Intel Xeon 6975P-C).", "PBEsol single point, with a search for lower electronic states, in the DFT code, 3 runs (128 to 150 atoms): 30 to 36 s each on one H200.", "RPBE stresses of the perfect crystal, for its lattice, in the DFT code (1 atoms): 4 s on 16 vCPUs (AMD EPYC).", "RPBE single point, with a search for lower electronic states, in the DFT code, 2 runs (128 to 150 atoms): 225 to 456 s each on 16 vCPUs (AMD EPYC, Intel Xeon 6975P-C).", "RPBE single point, with a search for lower electronic states, in the DFT code, 3 runs (128 to 150 atoms): 22 to 30 s each on one H200.", "r²SCAN relaxation (150 atoms): 20 s on one H200.", "r²SCAN relaxation, 3 runs (150 to 151 atoms): 342 to 624 s each on 16 vCPUs (Intel Xeon).", "r²SCAN relaxation (150 atoms): 18 s on one H100.", "r²SCAN single point, with a search for lower electronic states, in the DFT code (150 atoms): 61 s on one H100.", "PBEsol single point, with a search for lower electronic states, in the DFT code (150 atoms): 38 s on one H100.", "RPBE single point, with a search for lower electronic states, in the DFT code (150 atoms): 32 s on one H100."]}